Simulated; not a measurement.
{"formula": "Rb2LaPrO4", "space_group": "P2/m", "property": "relaxed structure and formation energy", "method": {"name": "r²SCAN", "program": "our DFT code", "known_error": "On compounds of trivalent lanthanides with 4f in the core in our tests, it missed measured volumes by 1.5% and five formation enthalpies by 0.1 eV per atom on average. Its competing phases and elements may have used any of our builds. Put on one zero, their energies agreed within 0.13 meV per atom in nine of ten, but about one magnetic run in fifty ended in another state."}, "notes": ["A learned potential took the relaxation's first steps, and DFT finished it. No distortion of lower symmetry was looked for, except any that an order of spins or orbitals brings, so the crystal may be unstable against one.", "The hull is built from a list of measured and predicted phases of these elements, in the same method. Most of those were relaxed by a learned potential and then loosely by DFT, which in a few left the potential's cell as it was.", "A label such as Rb1 counts that element's sites, in the structure's order.", "Our list of phases has no other structure of this formula, so none was compared.", "Pr is calculated as trivalent, with its 4f electrons held in the core, so their moment and levels are left out. Its PAW file is pslibrary's, regenerated with an added f projector that was set by agreement with VASP.", "Holding 4f in the core leaves false steps in formation energy from one lanthanide to the next. In our tests against measurement, and relative to La₂O₃, the sesquioxides in plain r²SCAN are bound too weakly by 0.4 eV for each Pr, 0.25 for Nd and 0.1 for Sm, and too strongly by up to 0.1 for Tb to Er and 0.2 for Tm. Gd's and Lu's, with 4f in the valence, are 0.15 and 0.2 too weak on that scale. The steps are smaller in alloys. The energy above the hull mostly cancels these steps. A frozen 4f shell overstates the lanthanides' contraction. In our r²SCAN tests against measured cells, insulators' volumes were typically 2% too large with Pr or Nd and 1 to 2% too small with Dy to Tm, against 0.5% too large with Y, La or Lu. Pr's filled 4f level can really lie above the anions' bands, and narrow the gap greatly. Pr₂O₃'s measured optical gap is 3.9 eV (quoted by Boust et al., arXiv:2110.00400), while in our test HSE06 gave 5.3 with Pr's 4f shell frozen.", "The gap in r²SCAN is usually too narrow, unless a real 4f level lies inside it."], "values": {"formation_energy_eV_per_atom": -2.786, "energy_above_hull_meV_per_atom": 0, "band_gap_eV": 3.7, "gap_is_direct": true, "least_direct_gap_eV": 3.7, "density_g_per_cm3": 5.47, "volume_Å3_per_atom": 19.54, "magnetic_order_without_4f_moments": "none", "dimensions_of_bonding": 3, "is_polar": false, "nearest_neighbours_Å": {"Pr–O": 2.45, "La–O": 2.46, "Rb–O": 2.97}, "neighbours": {"Rb1": "6 O (4 at 2.98 and 2 at 2.99 Å) [RbO₆ octahedron, angles 77 to 103°]", "Rb2": "6 O (2 at 2.97 and 4 at 2.98 Å) [RbO₆ octahedron, angles 77 to 103°]", "La": "6 O (4 at 2.46 and 2 at 2.47 Å) [LaO₆ octahedron, angles 82 to 98°]", "Pr": "6 O at 2.45 Å [PrO₆ octahedron, angles 82 to 98°]", "O1": "1 Pr at 2.45 Å, 2 La at 2.46 Å and 3 Rb (2 at 2.98 and 1 at 2.99 Å)", "O2": "2 Pr at 2.45 Å, 1 La at 2.47 Å and 3 Rb (1 at 2.97 and 2 at 2.98 Å)"}, "shortest_distances_of_other_pairs_Å": {"Rb–Rb": 3.71, "La–La": 3.71, "Pr–Pr": 3.71, "La–Pr": 3.71, "Rb–La": 3.92, "Rb–Pr": 3.92}, "lowest_mixture_of_other_formulas": [{"formula": "RbLaO2", "space_group": "R-3m", "share_of_atoms": 0.5, "formation_energy_eV_per_atom": -2.827, "structure_is_from": "the Materials Project"}, {"formula": "RbPrO2", "space_group": "R-3m", "share_of_atoms": 0.5, "formation_energy_eV_per_atom": -2.744, "structure_is_from": "the Materials Project"}], "energy_above_that_mixture_meV_per_atom": 0}, "structure": {"cell": {"a": 6.428, "b": 3.711, "c": 6.897, "beta": 108.1}, "sites": [["Rb", "1a", 0, 0, 0], ["Rb", "1e", 0.5, 0.5, 0], ["La", "1f", 0, 0.5, 0.5], ["Pr", "1g", 0.5, 0, 0.5], ["O", "2m", 0.2293, 0, 0.6827], ["O", "2n", 0.2737, 0.5, 0.3162]], "relaxed_in": "r²SCAN", "before_relaxation": {"source": "a calculated one from the Alexandria database", "space_group": "P2/m", "cell": {"a": 6.457, "b": 3.728, "c": 6.953, "beta": 108.05}, "sites": [["Rb", "1a", 0, 0, 0], ["Rb", "1e", 0.5, 0.5, 0], ["La", "1f", 0, 0.5, 0.5], ["Pr", "1g", 0.5, 0, 0.5], ["O", "2m", 0.2284, 0, 0.6809], ["O", "2n", 0.2742, 0.5, 0.3182]]}}, "notes_on_the_results": {"notes": ["Through its 6 O, La shares edges with 2 La and 4 Pr. Through its 6 O, Pr shares edges with 4 La and 2 Pr. That count leaves out Rb.", "The formation energy is relative to bcc Rb, double hcp La, double hcp Pr and O₂ molecules.", "No moments survive from a start with parallel spins.", "The band gap is direct, at the zone-boundary point k = (0.5, 0.5, −0.5). Here k is in the reciprocal axes of the conventional cell."]}, "run_times": {"relaxation_and_ground_state": ["The learned potential PET-OMat, first guess at the structure, which DFT may not use (8 atoms): 7 s on 4 vCPUs (AMD EPYC).", "Our DFT code, r²SCAN single point, 2 runs (8 atoms): 10 s (54 k-points, spin-polarised) and 14 s (240 k-points) on 4 vCPUs (Intel Xeon).", "Our DFT code, r²SCAN relaxation (8 atoms, 54 k-points, 6 steps): 12 s on 4 vCPUs (Intel Xeon).", "Our DFT code, r²SCAN single point with band energies, 2 runs (8 atoms, 54 k-points): 8 s (bands at 25 k-points) and 16 s (bands at 137 k-points) on 4 vCPUs (Intel Xeon).", "Together these used 4.5 vCPU-minutes."]}}